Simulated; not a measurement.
{"formula": "Y2MgAl2", "space_group": "Cmmm", "property": "plasma frequency and Fermi velocity", "method": {"name": "r²SCAN", "program": "The DFT code and BoltzTraP2 26.3.1", "known_error": "In our tests on 28 metals, its plasma frequencies missed the measured ones by 13% in the median and were mostly too high, most of all in the magnets Fe and FeSn, at 1.7 and 2.6 times the measured."}, "notes": ["BoltzTraP2 interpolated the bands from 1919 irreducible k-points. The sums over the Fermi surface are at 300 K, without spin–orbit coupling. The plasma frequency is Drude's, unscreened. All electrons are taken to have one mean free path λ, which isn't calculated. Correlations that make electrons heavier are left out."], "structure": {"cell": {"a": 4.433, "b": 14.953, "c": 3.625}, "sites": [["Y", "4i", 0, 0.1247, 0], ["Mg", "2c", 0.5, 0, 0.5], ["Al", "4j", 0, 0.2974, 0.5]], "relaxed_in": "r²SCAN", "starting_structure": "a calculated one from the Alexandria database"}, "values": {"plasma_frequency_eV": 3.77, "rms_fermi_velocity_1e5_m_per_s": 4.28, "resistivity_times_mean_free_path_1e-16_ohm_m2": 16.0, "lowest_plasma_frequency_eV": 3.4, "highest_plasma_frequency_eV": 4.25, "resistivity_times_mean_free_path_along_best_axis_1e-16_ohm_m2": 13.6, "resistivity_times_mean_free_path_along_worst_axis_1e-16_ohm_m2": 19.4}, "ground_state": {"method": "r²SCAN", "program": "dft", "energy_above_hull_meV_per_atom": 19, "magnetic_order": "none"}, "notes_on_the_results": {"notes": ["The plasma frequency is 4.25 eV along c, 3.60 along a and 3.40 along b, with a root mean square of 3.77. On their own k-mesh, these sums have 0.71 states per eV and atom at the Fermi level.", "The resistivity times λ is 13.6 × 10⁻¹⁶ Ω m² along c, 16.0 along a and 19.4 along b, with a harmonic mean of 16.0."]}, "run_times": {"this_property": ["r²SCAN single point with band energies, 5 runs (5 atoms, 384 k-points): from 10 s (bands at 312 k-points) to 14 s (bands at 320 k-points) on 4 vCPUs (AMD EPYC), summing to 61 s.", "r²SCAN single point with band energies, 2 runs (5 atoms, 384 k-points): 7 s (bands at 748 k-points) and 13 s (bands at 1,919 k-points) on 16 vCPUs (AMD EPYC).", "BoltzTraP2, band interpolation and Boltzmann transport, 4 runs (5 atoms): from 5 s (4 bands, 124 irreducible k-points) to 24 s (5 bands, 1,919 irreducible k-points) on 4 vCPUs (AMD EPYC), summing to 44 s.", "Together these used 12 vCPU-minutes."]}}